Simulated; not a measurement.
{"property": "charge levels of a point defect", "host": "rhombohedral LaAlO₃", "formula": "LaAlO3", "space_group": "R-3c", "defect": "Hf on a site of Al", "symbol": "Hf_Al", "method": "The defects' values and the gaps are calculated by DFT, and not measured. The main ones are the hybrid HSE06's, with PBE0's and r²SCAN's beside them where those were obtained. The program is the DFT code, a plane-wave PAW code, at 420 eV, with one mean-value k-point in each supercell. In every functional the cell is held at r²SCAN's lattice, and the host's sites and the distances between them are r²SCAN's. At each charge r²SCAN relaxed many starts in the small cell (sites, bonds made or broken, spins and random moves), and the best of those in the main cell. HSE06 then relaxed the best few at the charges that might be stable, with further starts where a carrier might settle on one atom. PBE0, whose gap is wider, relaxed HSE06's lowest states again. Charged cells have Kumagai and Oba's correction (Phys. Rev. B 89, 195205), by our own code, with the static permittivity. Band edges are the perfect crystal's in the same functional, a hybrid's from a coarse mesh plus r²SCAN's change to a fine one, and they aren't shifted to the measured gap. As a check of the size, r²SCAN's lowest structures were relaxed again in the large cell. There is no spin–orbit coupling, dispersion term or vibrational energy. Each run's spin is collinear and fixed. Open shells with no net spin were tried only on dangling bonds in a covalent crystal, or where some moments had turned over by themselves. Holes on separate anions were mostly tried only with parallel spins, so their net spin is undecided.", "known_error": "Against 60 measured levels of pairs, most of them in Si and none a deep one in an oxide, this method's HSE06 missed by 0.09 eV on average and by at most 0.42, so close levels or spins may be in the wrong order, and 14 of the 60 came out metastable or at or beyond a band's edge. Against 18 measured binding energies HSE06 missed by 0.21 eV on average and by at most 0.74, nearly always binding too strongly. Other functionals' values weren't checked against measurements. Levels in wide-gap oxides and nitrides are probably less sure, since they move with the share of exact exchange. The large cell moved about 95% of r²SCAN's levels and bindings by 0.09 eV or less, though it tends to move a layered host's further. Searching 61 defects again, with three times the random moves, found a lower state in HSE06 for 5 of them, by 0.2 to 0.5 eV, and at 7 of 183 stable charges.", "definitions": "Each charge has the lowest sites, shape and spin that were found for it, so a level may join states on unlike sites. Levels are thermodynamic. Stable charges, structures and unlabelled values are HSE06's. A level at or just beyond an edge is of a localised state, and may lie inside the real gap, above all where HSE06's is too narrow. Another functional's values are for the same charges, from its own valence band, and may lie outside its own gap. They're left out where no such state was obtained in it, or its lowest isn't counted. A state isn't counted if a carrier has over 30% of its weight spread on the far half of the atoms, so shallow, hydrogen-like levels are missing, and such a donor or acceptor shows as charged across the gap. Nor is one in which the host breaks down at an extreme charge, by joining its anions with more holes than the parts bring or by further atoms leaving their sites, though most that have a milder charge's shape do count, as do most pairs with v_O at +2. Such states weren't searched in full. A state's energy is its cell's less the perfect cell's, with its electrons exchanged at the valence band's top and no reservoir for its atoms. Its nearest atoms are in Å from its middle. An atom's moment is the spin in its share of the cell, which can be a neighbour's dangling bond's. A small v is a vacancy.", "notes_with_values_in_HSE06_unless_they_name_another_method": [], "band_gap_eV": {"HSE06": 5.33, "PBE0": 6.08, "r2SCAN": 4.4}, "stable_charges_in_HSE06": [1], "charge_transition_levels": [], "states": [{"method": "HSE06", "charge": 1, "stable_for_fermi_levels_eV": [0.0, 5.33], "net_spin_μB": 0, "structure": "One Hf lies on a 6-fold site of Al, with 6 O at 2.02 Å.", "energy_eV": {"HSE06": -15187.064}, "of_which_Kumagai_Oba_correction_eV": 0.263, "nearest_atoms": ["Hf 0.00 0.00 0.00", "O 0.27 -1.64 -1.14", "O 1.27 1.05 -1.17", "O -0.27 1.64 1.14", "O -1.56 0.57 -1.15", "O -1.27 -1.05 1.17", "O 1.56 -0.57 1.15", "La 0.00 0.00 3.38", "La 0.00 0.00 -3.38", "La 0.01 -3.20 1.12", "La -0.01 3.20 -1.12", "La -2.78 1.59 1.12", "La 2.78 -1.59 -1.12", "La -2.77 -1.62 -1.12", "La 2.77 1.62 1.12"]}], "search": {"charges_tried": [-1, 0, 1], "r2SCAN_relaxations_in_the_small_cell": 121, "r2SCAN_relaxations_in_the_main_cell": 3, "HSE06_relaxations": 1}, "host_crystal": {"lattice": "relaxed in r²SCAN", "primitive_cell_Å": ["-2.6840 1.5496 4.3700", "-2.6840 -1.5496 -4.3700", "0.0000 -3.0992 4.3700"], "atoms_Å": ["La -2.6840 -1.5496 -1.0925", "La -2.6840 -1.5496 5.4625", "Al 0.0000 0.0000 0.0000", "Al -2.6840 -1.5496 2.1850", "O -2.8458 0.0000 3.2775", "O -2.5221 -3.0992 1.0925", "O -3.9450 -2.4646 3.2775", "O -1.4229 -0.6346 1.0925", "O -1.2610 -2.1842 3.2775", "O -4.1069 -0.9150 1.0925"], "static_permittivity_in_r2SCAN_xx_yy_zz": [25.7, 25.7, 28.8], "supercells": {"small": {"atoms": 80, "nearest_image_Å": 10.7}, "main": {"atoms": 160, "nearest_image_Å": 13.1, "matrix": [[-1, 1, -1], [-1, 1, 3], [3, 1, -1]], "k_point": [0.23, -0.23, -0.25]}, "large": {"atoms": 330, "nearest_image_Å": 16.1}}}, "run_times": ["search of many r²SCAN relaxations, four at a time, in the small cell, 3 runs (80 atoms): 297 to 1,000 s each on 16 vCPUs (AMD EPYC).", "r²SCAN relaxation, in the main cell, 4 runs: 46 to 149 s each on 8 vCPUs (AMD EPYC).", "HSE06 band edges, in the primitive cell (10 atoms): 12 s on 32 vCPUs (AMD EPYC).", "r²SCAN band edges, in the primitive cell, 2 runs (10 atoms): 6 to 11 s each on 32 vCPUs (AMD EPYC).", "HSE06 relaxation, in the main cell, 2 runs: 6 s each on one H100.", "r²SCAN relaxation, in the large cell, 2 runs: 5 to 7 s each on one H100.", "PBE0 relaxation, in the main cell, 2 runs: 5 to 9 s each on one H100.", "PBE0 band edges, in the primitive cell (10 atoms): 12 s on 32 vCPUs (AMD EPYC)."]}